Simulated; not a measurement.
{"formula": "BiAlO3", "space_group": "Pmc2_1", "property": "lattice thermal conductivity", "of": {"temperature_K": 300}, "method": {"name": "the phonons' Boltzmann equation with three-phonon, four-phonon and isotope scattering, and wave-like tunnelling between branches, on forces from r²SCAN", "program": "The DFT code, phono3py 4.13 and FourPhonon 1.3, with our own scripts for the force constants", "known_error": "In our test of r²SCAN near 300 K on 7 crystals with such strongly damped phonons, it was typically a factor of 1.4 from the measured value, and mostly too low."}, "notes": ["The crystal is taken as perfectly ordered, and any mixing of its elements on one kind of site, as in a solid solution, would usually lower the conductivity, and greatly if their masses differ widely.", "The conductivity is a mean over directions, for the perfect lattice as it is at 0 K, whether or not that survives to this temperature.", "The force constants were fitted to the forces in 142 randomly displaced supercells, with Born charges found by perturbation theory with r²SCAN.", "The strongest bonds set the cubic forces' share, which says little of a loosely held atom.", "The carriers' medians are weighted by the heat that each mode carries, and that of the free path needn't be the product of the other two. These medians follow whichever modes still carry the heat, so more scattering can raise them.", "The carriers' speed along a direction is only its part that way, and the figures that name no direction are of the mean.", "Branches are counted from the lowest at each wavevector.", "The phonons' mesh has 1,053 wavevectors, and a listed mode's share of the heat is that of all its equivalent wavevectors together. The modes nearest Γ also stand for the longer waves that the mesh misses, so their shares, and those of the lowest frequencies, depend on the mesh. The four-phonon rates are sampled at random, so the lifetime and share of a mode that is scattered mostly that way can be far off.", "Tunnelling between branches is in the conductivity, and is left out of the shares of the heat and of the medians.", "Wavevectors q are in the reciprocal axes of the conventional cell.", "The vibrations are calculated without spin–orbit coupling, which can shift them with such heavy atoms.", "The remaining notes are on the crystal's structure and ground state.", "With spin–orbit coupling a gap in r²SCAN is usually too narrow, so it needn't be nearer the real one than the gap without."], "caution": "Some of these results are doubtful; see the notes after them.", "values": {"conductivity_W_per_m_K": 4.4, "conductivity_by_axis_W_per_m_K": {"a": 6.4, "b": 3.7, "c": 3.1}, "isotopically_pure_conductivity_W_per_m_K": 4.4, "conductivity_in_100_nm_grains_W_per_m_K": 3.1, "conductivity_by_axis_within_one_100_nm_grain_W_per_m_K": {"a": 4.4, "b": 2.6, "c": 2.4}, "frequency_below_which_heat_is_carried_in_100_nm_grains_cm-1": {"50%": 81, "90%": 426}, "percent_of_heat_by_the_lowest_three_branches_in_100_nm_grains": 48, "lattice_thermal_diffusivity_mm2_per_s": 1.7, "isochoric_heat_capacity_MJ_per_m3_K": 2.67, "heat_carriers": {"median_free_path_nm": 24, "median_speed_km_per_s": 2.8, "median_lifetime_ps": 8.3, "percent_of_heat_capacity_that_carries_half_the_heat": 0.64}, "heat_carriers_along_the_best_direction": {"median_speed_km_per_s": 2.5, "median_lifetime_ps": 8.4, "percent_of_heat_capacity_that_carries_half_the_heat": 0.34}, "heat_carriers_along_the_worst_direction": {"median_speed_km_per_s": 2.0, "median_lifetime_ps": 6.7, "percent_of_heat_capacity_that_carries_half_the_heat": 0.55}, "frequency_below_which_heat_is_carried_cm-1": {"50%": 54, "90%": 323}, "percent_of_heat_by_frequency_cm-1": {"0 to 50": 48, "50 to 100": 26, "100 to 150": 7, "150 to 200": 3, "200 to 250": 3, "250 to 300": 3, "300 to 350": 2, "350 to 400": 2, "400 to 450": 2, "450 to 500": 2, "over 500": 4}, "percent_of_heat_by_branch": {"1": 22, "2": 21, "3": 21, "4": 5, "5": 9, "6": 2, "7 to 30": 20}, "modes_that_carry_the_most_heat": [{"branch": 1, "at": "q = (1/13, 0, 0)", "equivalent_wavevectors": 2, "frequency_cm-1": 25, "speed_km_per_s": 3.5, "lifetime_ps": 120, "percent_of_heat": 4.8}, {"branch": 2, "at": "q = (1/13, 1/9, 1/9)", "equivalent_wavevectors": 8, "frequency_cm-1": 39, "speed_km_per_s": 3.1, "lifetime_ps": 40, "percent_of_heat": 3.8}, {"branch": 3, "at": "q = (0, 0, 1/9)", "equivalent_wavevectors": 2, "frequency_cm-1": 32, "speed_km_per_s": 4.6, "lifetime_ps": 60, "percent_of_heat": 3.7}, {"branch": 3, "at": "q = (0, 1/9, 0)", "equivalent_wavevectors": 2, "frequency_cm-1": 31, "speed_km_per_s": 4.6, "lifetime_ps": 55, "percent_of_heat": 3.6}, {"branch": 2, "at": "q = (0, 1/9, 1/9)", "equivalent_wavevectors": 4, "frequency_cm-1": 30, "speed_km_per_s": 3.1, "lifetime_ps": 58, "percent_of_heat": 2.9}, {"branch": 3, "at": "q = (1/13, 0, 0)", "equivalent_wavevectors": 2, "frequency_cm-1": 40, "speed_km_per_s": 5.5, "lifetime_ps": 26, "percent_of_heat": 2.6}, {"branch": 2, "at": "q = (1/13, 1/9, 0)", "equivalent_wavevectors": 4, "frequency_cm-1": 30, "speed_km_per_s": 3.1, "lifetime_ps": 50, "percent_of_heat": 2.6}, {"branch": 2, "at": "q = (1/13, 0, 0)", "equivalent_wavevectors": 2, "frequency_cm-1": 28, "speed_km_per_s": 3.7, "lifetime_ps": 55, "percent_of_heat": 2.5}], "heat_capacity_weighted_anharmonic_linewidth_percent_of_frequency": 4.0, "cubic_forces_at_classical_thermal_displacements_percent_of_harmonic": 13, "four_phonon_percent_of_heat_carrying_phonons_scattering": 18, "tunnelling_percent_of_conductivity": 11}, "structure": {"cell": {"a": 3.637, "b": 5.593, "c": 5.75}, "sites": [["Bi", "2a", 0, 0.1952, 0], ["Al", "2b", 0.5, 0.2953, 0.4372], ["O", "2a", 0, 0.2381, 0.3819], ["O", "2b", 0.5, 0.0222, 0.6247], ["O", "2b", 0.5, 0.4635, 0.144]], "relaxed_in": "r²SCAN", "starting_structure": "a calculated one from the Alexandria database"}, "ground_state": {"method": "r²SCAN", "program": "dft", "energy_above_hull_meV_per_atom": 59, "magnetic_order": "none"}, "notes_on_the_results": {"notes": ["The conductivity would be 28% higher without four-phonon scattering, and unchanged in the relaxation-time approximation.", "Our own correction for the longest sound waves, which phono3py's mesh samples poorly, gives 14% of the conductivity.", "The grains' walls are taken to scatter every phonon. The conductivity in grains includes 0.49 W/(m K) of tunnelling, which was calculated again with the walls' scattering added to the modes' widths. The values by axis within one grain include tunnelling.", "Tunnelling isn't calculated again for the mean values without four-phonon scattering and with one isotope of each element, but is held at 0.48 W/(m K).", "By the fitted force constants, the lowest optical mode at Γ is 52 cm⁻¹, moving the atoms mostly along a, with 100% of its kinetic energy on Bi; and the lowest mode of the waves that double the cell, at q = (1/2, 0, 0), is 45 cm⁻¹, moving the atoms mostly along b, with 93% of its kinetic energy on Bi. A mode can be low because its atoms are heavy, so these shares needn't show which atom is held most loosely.", "At 300 K its phonons are strongly damped. Heat then also shifts their frequencies, which is left out, and can change the value by a third or more.", "A separate calculation of its harmonic spectrum, by frozen waves, found no imaginary mode at its own wavevectors.", "The remaining notes are on the crystal's structure and ground state.", "Another structure of this formula, one built by analogy with a form of BiGaO₃, in space group Pcca, lies 13 meV per atom below the crystal.", "Another structure of this formula, a measured one (COD 4002369) in space group R3c, lies 6 meV per atom below the crystal.", "Without spin–orbit coupling, a wide gap in r²SCAN of an oxide of Bi is typically within about 10% of the measured edge of absorption."]}, "run_times": {"this_property": ["Drawing of randomly displaced supercells: 1 s on 4 vCPUs (AMD EPYC).", "r²SCAN single point, 138 runs: from 11 s (30 atoms, 2×2×2 k-mesh) to 47 s (50 atoms, 2×2×2 k-mesh) on 4 vCPUs (Intel Xeon), summing to 56 min.", "r²SCAN single point, 8 runs (50 atoms, 12 k-points): 6 to 18 s each on 16 vCPUs, summing to 88 s.", "r²SCAN DFPT permittivity and Born charges with their ground state (10 atoms, 72 k-points, further k-points of its own for the field's response): 29 s on 4 vCPUs (Intel Xeon).", "phono3py and FourPhonon, phonon Boltzmann transport with three-phonon scattering and randomly sampled four-phonon processes, after a fit of force constants to given forces (10 atoms, 1,053 three-phonon q-points): 4.5 min on 16 vCPUs (AMD EPYC).", "Together these used 5.3 vCPU-hours."]}}